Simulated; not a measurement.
{"formula": "TiVW6", "space_group": "P4/mmm", "property": "optical response and colour of a metal", "method": {"name": "r²SCAN", "program": "dft", "known_error": "In our tests on 21 metals, its reflectance near 633 nm missed the measured one by 4 percentage points in the median, but by 19 to 28 in copper, TiN and AuAl₂, and in an earlier test by 38 in VN."}, "notes": ["The spectrum is that of independent particles, without local fields or spin–orbit coupling. The free electrons' damping isn't calculated, but taken as 0.1 eV. The transitions between bands are smeared by 0.1 eV, and their lifetimes, which would smooth peaks and dips, are left out.", "A reflectance is a flat surface's at normal incidence, and the colour is that of its mirror reflection in daylight. They and ε are means over polarisations. The film is free-standing and has that mean ε, and the sunlight is AM1.5G. The sphere is far smaller than the wavelength, and a value for a range is a mean over photon energy.", "The lowest plasmon is taken as the first energy at which ε₁ rises through zero with an ε₂ under 2, or under 5 if that zero is sharp. The strongest peak of energy loss can lie far higher. Over 8 eV ε₁ often grazes zero, so the plasmon can be many eV wide, and another zero could have counted. Its energy hasn't been tested against measurement."], "structure": {"cell": {"a": 4.437, "c": 6.292}, "sites": [["Ti", "1a", 0, 0, 0], ["V", "1d", 0.5, 0.5, 0.5], ["W", "1b", 0, 0, 0.5], ["W", "1c", 0.5, 0.5, 0], ["W", "4i", 0, 0.5, 0.2536]], "relaxed_in": "r²SCAN", "starting_structure": "a calculated one from the Open Quantum Materials Database"}, "values": {"unscreened_plasma_energy_of_free_electrons_eV": 6.79, "polarisation_of_plasmon_and_onset": "none, as they are those of the mean ε", "lowest_plasmon_eV": 15.64, "interband_onset_eV": null, "reflectance_percent": {"450 nm": 53, "550 nm": 55, "633 nm": 58, "650 nm": 59}, "permittivity_at_633_nm": {"ε1": -1.8, "ε2": 24}, "interband_ε2": {"0.5 eV": 64, "0.75 eV": 35, "1 eV": 24, "1.25 eV": 28, "1.5 eV": 29, "2 eV": 23, "3 eV": 18, "5 eV": 22}, "plasmonic_quality_−ε1/ε2_at_633_nm": 0.08, "colour_CIELAB": {"L*": 79, "a*": 1, "b*": 2, "C*": 3}, "sunlight_absorbed_by_an_opaque_piece_percent": 36, "daylight_through_a_10_nm_film_percent": 20, "width_of_hyperbolic_range_eV": 0.0, "absorption_of_a_small_sphere_in_water_um2_per_um3": {"400 to 700 nm": 12, "700 to 1350 nm": 4.5}, "mean_interband_ε2_from_800_to_2500_nm": 33}, "ground_state": {"method": "r²SCAN", "program": "dft", "energy_above_hull_meV_per_atom": 19, "magnetic_order": "none"}, "notes_on_the_results": {"notes": ["The mean ε₁ first rises through zero at 2.20 eV, but with an ε₂ of 22 that is too damped to count as a plasmon. The lowest zero that is sharp, or has little loss, is the plasmon at 15.64 eV.", "Up to 8 eV, the mean ε₂ of the transitions between bands has a local peak of 23 at 5.2 eV. It is already over 1 at 0.3 eV, the lowest energy that is looked at, so no onset is given. A clear window, in which it stays under 1 just above the plasmon, is looked for only where the plasmon lies under 5 eV.", "The absorption of a small sphere of it in water has no strong, clear peak between 0.5 and 5 eV, but rises to 24 μm² per μm³ by 5 eV. The sphere's plasmon needs ε₁ near −3.5 and a small ε₂.", "From 4.79 eV to 4.91 eV, ε₁ is negative for one polarisation and positive for another, and that is the widest of several such stretches. But to count as hyperbolic it has to be larger in size than ε₂ in both, and no such range is 0.05 eV wide. Within that stretch it comes nearest at 4.87 eV, where ε is 0.52 + 21i across c and −0.47 + 21i along c."]}, "run_times": {"this_property": ["r²SCAN single point with independent-particle optics (8 atoms, 490 k-points, 245-point k-mesh for the optics, 134 bands, k·p interpolation between the k-points): 60 s on 4 vCPUs (AMD EPYC)."]}}